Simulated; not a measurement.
{"formula": "BaPd2Al9", "space_group": "P6/mmm", "property": "orbital make-up of the electronic states", "method": {"name": "r²SCAN, with Löwdin's projections of the states", "program": "our DFT code", "known_error": "In our tests on 61 crystals, our DFT code and VASP agreed within 0.05 eV on a centre and 1 point on a share nine times in ten, but another choice of orbitals often changes a share by 10 to 60% of itself, and typically moves a centre by 0.1 eV, or by 0.3 for an early metal's d and 0.7 for a metal's p."}, "notes": ["Our DFT code projects the states on free atoms' orbitals, made orthogonal by Löwdin's method, and our own script averages over energy, so counts and shares are approximate.", "A shell's centre is the mean energy of the middle 80% of its filled states, over all its element's atoms, and its marks are the means around their 10% and 90% points. Its count includes its share of the bonds, so a formally empty shell has one too.", "Energies are from the Fermi level, and states are counted down to −12 eV, or −17 for Ba 5p and Al 3p. A shell may have gaps between its marks, so its centre is a mean and needn't be a level. Weight in a distant band can pull a mark far out, and the centre too.", "Densities of states are of both spins, and are converged to about 5%, except beside narrow peaks and in dips. Those at the Fermi level are averaged over about 0.1 eV, so beside a steep edge they take in its tail.", "The rest of the states lies in shells that aren't named, such as most elements' outer s, or in no orbital, as between the atoms. Most metals' empty p shells aren't projected on, so their neighbours' counts and shares take in part of that weight.", "The empty d shell of Ba is projected on for the shares, and not for the counts.", "The d shell of Ba is wide enough to take in part of the neighbours' states, so its weight at the Fermi level can be too high.", "These states are calculated without spin–orbit coupling, which would split Ba 5p."], "values": {"filled_shells": {"Ba 5p": {"electrons_per_atom": 5.9, "centre_eV": -14.33, "lower_mark_eV": -14.5, "upper_mark_eV": -13.6}, "Pd 4d": {"electrons_per_atom": 9.3, "centre_eV": -5.63, "lower_mark_eV": -6.7, "upper_mark_eV": -3.7}, "Al 3p": {"electrons_per_atom": 2.2, "centre_eV": -4.02, "lower_mark_eV": -8.3, "upper_mark_eV": -1.2}}, "states_at_the_fermi_level_per_eV_per_atom": 0.32, "mean_states_per_eV_per_atom_in_ranges_from_the_fermi_level": {"−1.5 to 0 eV": 0.21, "−0.3 to 0 eV": 0.29, "0 to 0.3 eV": 0.41, "0 to 1.5 eV": 0.46}, "shares_at_the_fermi_level_percent": {"Al 3p": 44, "Ba 5d": 14, "Pd 4d": 9, "the rest": 33}, "states_at_the_fermi_level_per_eV_per_atom_of_its_element": {"Ba 5d": 0.55, "Pd 4d": 0.17, "Al 3p": 0.19}}, "structure": {"cell": {"a": 8.137, "c": 4.071}, "sites": [["Ba", "1a", 0, 0, 0], ["Pd", "2c", "1/3", "2/3", 0], ["Al", "3f", 0.5, 0, 0], ["Al", "6m", 0.2098, 0.4196, 0.5]], "relaxed_in": "r²SCAN", "starting_structure": "a calculated one from the Alexandria database"}, "ground_state": {"method": "r²SCAN", "program": "our DFT code", "energy_above_hull_meV_per_atom": 52, "magnetic_order": "none"}, "notes_on_the_results": {"notes": ["Within 1.5 eV of the Fermi level the density of states, per eV and atom and averaged over about 0.1 eV, is highest (0.51) at the upper end of that range. Within 1.5 eV of the Fermi level it is lowest (0.12) at −0.70 eV."]}, "run_times": {"this_property": ["Our DFT code, r²SCAN single point with density of states, 2 runs (12 atoms, 225 k-points, 1,600-point k-mesh for the density of states): 10 to 13 s each on 16 vCPUs (AMD EPYC).", "Of these, the runs added for the analysis of the shells (methods run: r²SCAN) used 2.7 vCPU-minutes.", "Of these, the runs added for the analysis of the Fermi level (methods run: r²SCAN) used 3.5 vCPU-minutes.", "A calculation may also rest on runs that weren't added for it."]}}